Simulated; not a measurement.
{"formula": "Eu2GaI", "space_group": "P2_1/m", "property": "Mössbauer parameters", "of": {"nucleus": "151Eu"}, "method": {"name": "r²SCAN+rVV10", "program": "dft", "known_error": "In our tests its isomer shifts missed 26 measured ones by 1.3 mm/s on average, of a range of 14."}, "notes": ["The parameters are for atoms at rest. Velocities are for the γ ray of 21.54 keV. The coupling is eQVzz, for the ground level's tabulated quadrupole moment Q of +903 mb (Stone, IAEA, INDC(NDS)-0833, 2021). A site's number counts its element's sites in the structure's order.", "The isomer shift is against EuF₃, from the density at the nucleus by a straight line that is fitted to the measured shifts of 26 sites. It spreads the shifts of Eu(II) about half as widely again as they are measured. For Eu(III) it has held only in oxides and a fluoride. Beside Cl and Br, r²SCAN left that ion partly divalent, and its shift 4 mm/s too low. We haven't compared this nucleus's calculated couplings with measured ones.", "Spin–orbit coupling is left out, which can move the gradients at and beside Eu and I. In our tests it moved some heavy elements' by next to nothing, and Bi's in Bi₂Se₃ by over half.", "The gradients are those of the magnetic state, whose order, uneven filling of the orbitals or slight distortion can give a site a gradient or an asymmetry that the structure's symmetry forbids.", "In a metal, Eu that is really trivalent or of intermediate valence can come out too nearly divalent, with a shift that is several mm/s too low.", "The remaining notes are on the crystal's structure and ground state.", "r²SCAN can make the volume of a compound of divalent Eu 5% too small."], "caution": "The crystal's structure or ground state is in some doubt; see the notes after the results.", "values": {"sites": {"Eu1": {"isomer_shift_mm_per_s": -8.8, "quadrupole_coupling_mm_per_s": -14.89, "Vzz_1e21_V_per_m2": -11.8, "asymmetry": 0.56, "Vzz_axis": "towards a neighbouring Ga"}, "Eu2": {"isomer_shift_mm_per_s": -10.5, "quadrupole_coupling_mm_per_s": 10.98, "Vzz_1e21_V_per_m2": 8.74, "asymmetry": 0, "Vzz_axis": "towards a neighbouring I"}}, "mean_isomer_shift_mm_per_s": -9.6}, "structure": {"cell": {"a": 6.374, "b": 4.341, "c": 9.113, "beta": 99.63}, "sites": [["Eu", "2e", 0.1558, 0.25, 0.1365], ["Eu", "2e", 0.3014, 0.25, 0.7126], ["Ga", "2e", 0.6164, 0.25, 0.0414], ["I", "2e", 0.7697, 0.25, 0.5807]], "relaxed_in": "r²SCAN+rVV10", "starting_structure": "a guess, made by putting other elements into another crystal's structure, and relaxing or resizing it with learned potentials"}, "ground_state": {"method": "r²SCAN+rVV10", "program": "dft", "energy_above_hull_meV_per_atom": 0, "magnetic_order": "antiferromagnetic"}, "notes_on_the_results": {"notes": ["No hyperfine field is given, since in our tests at Eu and Gd its contact part was 3 to 8 times the whole measured field.", "The remaining notes are on the crystal's structure and ground state.", "r²SCAN puts europium's filled 4f states too high, which often closes a gap. In that functional the crystal's electrons nearly fill whole bands, so the real one may well be a semiconductor.", "Spin–orbit coupling takes the ground state's density of states at the Fermi level from 0.48 to 0.85 per eV per atom. So large a change may come from a sharp peak, and is then unreliable.", "r²SCAN+rVV10 can choose the wrong magnetic order in a metal."]}, "run_times": {"this_property": ["r²SCAN+rVV10 single point with electric field gradients, 2 runs (16 atoms, spin-polarised): 2.0 min (192 k-points) and 3.7 min (420 k-points) on 16 vCPUs (Intel Xeon)."]}}